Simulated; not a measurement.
{"formula": "C13H10BrNO2", "space_group": "P-1", "property": "Bader charges", "method": {"name": "r²SCAN+rVV10, with Bader's analysis of the density", "program": "our DFT code", "known_error": "In our tests on over 100 crystals, our DFT code's and VASP's mean charges of an element differed by 0.01 e in the median, and by about 0.3 e at most, in perchlorates, where our DFT code's match a calculation with all the electrons."}, "notes": ["Sites are numbered by element in the order of the structure's list, and are given only where an element's atoms differ by 0.05 e or more.", "A Bader charge is not an oxidation state: in a salt it's usually smaller, and in an alloy it also counts how the atoms share the space.", "Our own script averages the atoms' charges, and gives any maximum of the density on a bond between two like atoms of a non-metal or metalloid to those atoms.", "The remaining notes are on the crystal's structure and ground state.", "In a crystal of molecules, the gap in r²SCAN+rVV10 was typically 35 to 45% narrower than by G₀W₀ in our tests."], "structure": {"cell": {"a": 3.767, "b": 11.147, "c": 13.233, "alpha": 90.78, "beta": 90.58, "gamma": 98.86}, "sites": [["C", "2i", 0.0168, 0.0137, 0.2119], ["C", "2i", 0.0422, 0.4724, 0.7901], ["C", "2i", 0.0587, 0.9212, 0.28], ["C", "2i", 0.0788, 0.2017, 0.7465], ["C", "2i", 0.1126, 0.4183, 0.698], ["C", "2i", 0.1064, 0.5977, 0.7992], ["C", "2i", 0.1586, 0.0111, 0.8795], ["C", "2i", 0.2377, 0.4921, 0.6172], ["C", "2i", 0.2392, 0.6724, 0.721], ["C", "2i", 0.246, 0.9544, 0.3755], ["C", "2i", 0.2603, 0.2245, 0.8399], ["C", "2i", 0.299, 0.1312, 0.9044], ["C", "2i", 0.3006, 0.6174, 0.6291], ["H", "2i", 0.0493, 0.7366, 0.3888], ["H", "2i", 0.0676, 0.5817, 0.1472], ["H", "2i", 0.127, 0.1061, 0.2329], ["H", "2i", 0.1874, 0.9384, 0.9307], ["H", "2i", 0.2844, 0.4497, 0.5454], ["H", "2i", 0.2924, 0.77, 0.7303], ["H", "2i", 0.3782, 0.3164, 0.8603], ["H", "2i", 0.4436, 0.1527, 0.9752], ["H", "2i", 0.504, 0.0849, 0.4549], ["H", "2i", 0.4026, 0.6741, 0.5666], ["O", "2i", 0.2826, 0.8798, 0.443], ["O", "2i", 0.3763, 0.0704, 0.3873], ["N", "2i", 0.043, 0.293, 0.6809], ["Br", "2i", 0.0085, 0.3309, 0.0763]], "relaxed_in": "r²SCAN+rVV10", "starting_structure": "a measured one from the Crystallography Open Database"}, "values": {"mean_charges_e": {"C": 0.18, "H": 0.17, "O": -1.25, "N": -1.34, "Br": -0.1}, "charges_of_unlike_sites_e": {"C1": -0.03, "C2": 0.02, "C3": 0.0, "C4": 0.48, "C5": 0.42, "C6": -0.11, "C7": -0.01, "C8": -0.02, "C9": 0.02, "C10": 1.58, "C11": -0.03, "C12": -0.03, "C13": -0.02, "H1": 0.49, "H2": 0.07, "H3": 0.08, "H4": 0.05, "H5": 0.05, "H6": 0.08, "H7": 0.06, "H8": 0.06, "H9": 0.66, "H10": 0.05}, "mean_basin_volumes_Å3": {"C": 10.0, "H": 5.5, "O": 17.3, "N": 14.2, "Br": 35.2}}, "ground_state": {"method": "r²SCAN+rVV10", "program": "our DFT code", "energy_above_hull_meV_per_atom": 234, "magnetic_order": "none"}, "run_times": {"this_property": ["Our DFT code, r²SCAN+rVV10 single point with Bader charges (54 atoms, 80 k-points): 47 s on 16 vCPUs (Intel Xeon)."]}}